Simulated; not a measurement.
{"material": "amorphous Ti₀.₆Y₀.₄O₁.₈ on SiGe", "family": "amorphous insulators on silicon, germanium and other cubic channels", "design": {"channel": "SiGe", "host": "Ti", "guest": "Y", "share": 0.4, "nitrogen": 0}, "what": "one cell of amorphous Ti₀.₆Y₀.₄O₁.₈", "formula": "Ti21Y14O63", "method": "Quenched from the melt with the learned potential PET-MAD, which also gave the vibrations, and relaxed with its cell in r²SCAN (our DFT code). The gap with vibrations is from one snapshot, so its difference from the gap at rest is noisy. A gap is at Γ. It passes over one filled level for every 20 anions, and up to as many empty ones that are spread over fewer than ten atoms. The optical permittivity is from r²SCAN in VASP.", "check_against_measurements": {"summary": "This method failed its check, against internal photoemission from one group on 12 channels and photoemission from seven groups on silicon. Between channels, a change in the insulator's conduction edge over the channel's valence edge was 0.68 eV off (root mean square), where 0.5 was allowed and predicting no change gives 0.70. A change of insulator was 0.69 eV off for electrons, against 0.64, and 0.87 for holes, against 0.92. Without silica, both were about twice as far off as predicting no change. Against internal photoemission, the conduction edges of insulators other than silica lay 0.5 eV too low on silicon, on average, and 0.5 eV too high on germanium. Barriers for holes were 0.7 eV too high on average, and Al₂O₃'s and HfO₂'s on silicon 0.9 to 2.3 eV too high. Nine of the alloy channels weren't compared, SiGe among them. The channel's gap, which the barrier for electrons subtracts, is unchecked, as are the density, the permittivity and the bonds.", "properties": {}}, "caveats": ["By our own rule, a cell is partly crystallised if its cations' strongest Bragg peak is over half a perfect crystal's. Glassy ones have 0.15 to 0.4 of it, and some lie between.", "The hybrid's gaps of these glasses can miss those of real films by about 2 eV either way. Silica's is 9.9 eV against a measured 8.9 (Afanas'ev and Stesmans, 2000)."], "quench_ps": 14.4, "partly_crystallised": false, "density_g_cm3": 4.242, "optical_permittivity_zz": 4.409, "gap_ev": {"r2scan": 3.703, "hse06": 4.973, "dielectric_dependent_pbe0": 5.511, "dielectric_dependent_pbe0_with_vibrations": 5.207}, "cations": {"Ti": {"anions_around": 5.429, "median_bond_angstrom": 1.927}, "Y": {"anions_around": 6.929, "median_bond_angstrom": 2.324}}, "largest_force_left_ev_angstrom": 0.044, "structure_from_learned_potential": {"lattice_angstrom": [[10.874, 0.0, 0.0], [0.0, 10.874, 0.0], [0.0, 0.0, 10.874]], "sites_fractional": [["Ti", 0.2213, 0.9333, 0.1301], ["Ti", 0.6917, 0.8493, 0.6147], ["Ti", 0.1449, 0.3968, 0.8687], ["Y", 0.2507, 0.4115, 0.3315], ["Y", 0.0372, 0.1748, 0.2773], ["O", 0.5462, 0.7556, 0.6704], ["O", 0.0874, 0.3183, 0.4151], ["Ti", 0.5569, 0.231, 0.3699], ["O", 0.1431, 0.9993, 0.2705], ["O", 0.7967, 0.6221, 0.2458], ["O", 0.2935, 0.0591, 0.0494], ["O", 0.4499, 0.7331, 0.3727], ["O", 0.5967, 0.3566, 0.89], ["Ti", 0.2936, 0.2372, 0.0527], ["O", 0.6621, 0.2785, 0.5017], ["O", 0.9355, 0.8486, 0.3879], ["O", 0.0727, 0.383, 0.6879], ["O", 0.5303, 0.6227, 0.1318], ["Y", 0.2915, 0.6438, 0.9092], ["O", 0.7727, 0.7, 0.6526], ["Y", 0.9547, 0.7587, 0.7165], ["O", 0.1436, 0.7524, 0.3277], ["Ti", 0.6946, 0.4282, 0.549], ["O", 0.4246, 0.3177, 0.3557], ["Y", 0.4585, 0.9383, 0.4145], ["O", 0.5136, 0.006, 0.9164], ["Y", 0.0106, 0.096, 0.9213], ["Ti", 0.7906, 0.2164, 0.156], ["O", 0.3754, 0.9144, 0.2288], ["O", 0.4503, 0.2329, 0.1106], ["O", 0.2768, 0.7626, 0.0906], ["O", 0.6869, 0.1416, 0.0485], ["O", 0.3182, 0.5763, 0.225], ["O", 0.0477, 0.0768, 0.4689], ["O", 0.1516, 0.7068, 0.7659], ["Y", 0.5365, 0.4235, 0.0718], ["Ti", 0.4277, 0.7347, 0.2119], ["O", 0.478, 0.562, 0.8767], ["O", 0.0374, 0.6182, 0.5696], ["O", 0.9691, 0.3896, 0.8909], ["Ti", 0.4559, 0.4051, 0.807], ["O", 0.4756, 0.1231, 0.5001], ["O", 0.7867, 0.4362, 0.7042], ["O", 0.944, 0.1811, 0.0905], ["Ti", 0.7511, 0.4718, 0.298], ["Ti", 0.1108, 0.9083, 0.4166], ["Y", 0.4635, 0.6077, 0.5284], ["Ti", 0.0914, 0.2592, 0.5677], ["O", 0.5876, 0.8361, 0.1784], ["O", 0.3695, 0.9769, 0.6833], ["Ti", 0.9002, 0.3229, 0.7441], ["O", 0.253, 0.2217, 0.5836], ["O", 0.0821, 0.8884, 0.6127], ["O", 0.6465, 0.3309, 0.2375], ["O", 0.8385, 0.4657, 0.4398], ["O", 0.2686, 0.4836, 0.7667], ["Y", 0.958, 0.6439, 0.3868], ["Y", 0.5049, 0.0359, 0.1126], ["O", 0.8443, 0.9326, 0.6307], ["O", 0.8314, 0.1166, 0.2856], ["O", 0.3006, 0.7073, 0.5978], ["O", 0.8382, 0.1887, 0.8241], ["O", 0.355, 0.3789, 0.9595], ["O", 0.615, 0.7724, 0.918], ["Ti", 0.9704, 0.0424, 0.6182], ["Y", 0.6722, 0.5978, 0.8058], ["Ti", 0.6687, 0.7192, 0.0691], ["O", 0.1688, 0.239, 0.9207], ["O", 0.5792, 0.0734, 0.2976], ["O", 0.6221, 0.9754, 0.7144], ["O", 0.3471, 0.8174, 0.8273], ["O", 0.7179, 0.5588, 0.012], ["O", 0.0736, 0.1084, 0.7266], ["O", 0.8979, 0.6782, 0.9005], ["O", 0.9389, 0.913, 0.8601], ["O", 0.143, 0.5164, 0.9876], ["O", 0.8575, 0.3833, 0.1841], ["Ti", 0.5052, 0.8785, 0.808], ["Ti", 0.942, 0.8147, 0.9987], ["Ti", 0.1635, 0.6516, 0.1961], ["Y", 0.6391, 0.1509, 0.8446], ["O", 0.0746, 0.5255, 0.2599], ["O", 0.2808, 0.4997, 0.5129], ["O", 0.5533, 0.4754, 0.6609], ["O", 0.4622, 0.2325, 0.7481], ["O", 0.1996, 0.2723, 0.1838], ["O", 0.6153, 0.5132, 0.4223], ["Ti", 0.1862, 0.5735, 0.6301], ["Ti", 0.3841, 0.138, 0.6345], ["O", 0.0753, 0.9331, 0.0451], ["Ti", 0.2476, 0.8462, 0.669], ["O", 0.9192, 0.2216, 0.598], ["Y", 0.7678, 0.9213, 0.2919], ["Y", 0.9328, 0.5231, 0.0486], ["O", 0.0269, 0.7017, 0.1013], ["O", 0.2645, 0.9122, 0.4851], ["O", 0.8071, 0.8376, 0.0979], ["O", 0.6541, 0.8727, 0.455]]}, "structure_after_r2scan": {"lattice_angstrom": [[11.172, 0.147, -0.056], [0.147, 10.328, -0.167], [-0.056, -0.167, 11.057]], "sites_fractional": [["Ti", 0.2253, 0.9266, 0.1339], ["Ti", 0.69, 0.8534, 0.6262], ["Ti", 0.1449, 0.3861, 0.8544], ["Y", 0.2551, 0.3842, 0.3124], ["Y", 0.0281, 0.152, 0.2661], ["O", 0.5534, 0.7646, 0.6868], ["O", 0.0887, 0.307, 0.3949], ["Ti", 0.5554, 0.2374, 0.3815], ["O", 0.1609, 0.9914, 0.2815], ["O", 0.7956, 0.6619, 0.2768], ["O", 0.3085, 0.0435, 0.0509], ["O", 0.4524, 0.71, 0.3698], ["O", 0.597, 0.3779, 0.8897], ["Ti", 0.2918, 0.2239, 0.0532], ["O", 0.6623, 0.2704, 0.5066], ["O", 0.9538, 0.8472, 0.3924], ["O", 0.0708, 0.399, 0.6765], ["O", 0.5523, 0.6027, 0.1385], ["Y", 0.2812, 0.6524, 0.8974], ["O", 0.7751, 0.7066, 0.6782], ["Y", 0.9582, 0.7651, 0.7221], ["O", 0.155, 0.7353, 0.3286], ["Ti", 0.7008, 0.4309, 0.5526], ["O", 0.4357, 0.3629, 0.3923], ["Y", 0.4646, 0.9264, 0.4131], ["O", 0.511, 0.0282, 0.9199], ["Y", 0.004, 0.1191, 0.9252], ["Ti", 0.7807, 0.2286, 0.1661], ["O", 0.3812, 0.8974, 0.2276], ["O", 0.4251, 0.2377, 0.157], ["O", 0.2691, 0.7527, 0.0842], ["O", 0.6632, 0.185, 0.056], ["O", 0.3246, 0.5582, 0.2134], ["O", 0.0506, 0.0771, 0.4671], ["O", 0.153, 0.7061, 0.7555], ["Y", 0.5441, 0.3902, 0.0863], ["Ti", 0.4316, 0.7094, 0.2125], ["O", 0.4604, 0.5796, 0.8579], ["O", 0.0354, 0.6286, 0.5654], ["O", 0.9786, 0.3666, 0.8844], ["Ti", 0.4451, 0.4077, 0.8215], ["O", 0.4551, 0.1288, 0.4869], ["O", 0.7908, 0.4381, 0.7021], ["O", 0.9282, 0.2039, 0.0924], ["Ti", 0.7407, 0.5011, 0.3072], ["Ti", 0.1194, 0.9006, 0.4215], ["Y", 0.4418, 0.5542, 0.5043], ["Ti", 0.0856, 0.2641, 0.5496], ["O", 0.5955, 0.8365, 0.19], ["O", 0.3834, 0.9756, 0.6732], ["Ti", 0.9015, 0.3109, 0.7335], ["O", 0.2375, 0.2123, 0.5898], ["O", 0.0896, 0.8985, 0.6188], ["O", 0.645, 0.3315, 0.2618], ["O", 0.8403, 0.466, 0.4312], ["O", 0.2705, 0.4654, 0.7643], ["Y", 0.9738, 0.6307, 0.3797], ["Y", 0.5096, 0.0285, 0.1194], ["O", 0.8462, 0.9395, 0.6319], ["O", 0.8301, 0.1058, 0.2761], ["O", 0.3117, 0.6826, 0.6085], ["O", 0.8268, 0.1902, 0.817], ["O", 0.3754, 0.3633, 0.9666], ["O", 0.5969, 0.7841, 0.928], ["Ti", 0.9712, 0.0433, 0.6134], ["Y", 0.6553, 0.5994, 0.8017], ["Ti", 0.6698, 0.7278, 0.0637], ["O", 0.1846, 0.2273, 0.9135], ["O", 0.5779, 0.0736, 0.3041], ["O", 0.6225, 0.9899, 0.7208], ["O", 0.339, 0.835, 0.8247], ["O", 0.7445, 0.5848, 0.9932], ["O", 0.0446, 0.1414, 0.7292], ["O", 0.9402, 0.6812, 0.9045], ["O", 0.9457, 0.9256, 0.8699], ["O", 0.1475, 0.5082, 0.9756], ["O", 0.822, 0.4123, 0.1718], ["Ti", 0.4979, 0.8922, 0.8059], ["Ti", 0.9492, 0.8242, 0.0055], ["Ti", 0.1657, 0.6398, 0.1895], ["Y", 0.6359, 0.1647, 0.8436], ["O", 0.0828, 0.5041, 0.2397], ["O", 0.2435, 0.4859, 0.4943], ["O", 0.5624, 0.4776, 0.6488], ["O", 0.4649, 0.2413, 0.7363], ["O", 0.181, 0.2515, 0.1658], ["O", 0.6258, 0.5298, 0.4316], ["Ti", 0.1735, 0.5593, 0.6269], ["Ti", 0.3806, 0.1432, 0.6283], ["O", 0.0761, 0.957, 0.061], ["Ti", 0.2569, 0.8388, 0.6633], ["O", 0.9149, 0.232, 0.5768], ["Y", 0.7694, 0.8951, 0.3025], ["Y", 0.9395, 0.5161, 0.0378], ["O", 0.0247, 0.705, 0.1174], ["O", 0.2716, 0.8956, 0.4907], ["O", 0.8061, 0.8441, 0.088], ["O", 0.6546, 0.87, 0.4659]]}, "run_times": ["r²SCAN and HSE06 on the channel's crystal in our DFT code (8 atoms): 40 s on 16 vCPUs (AMD EPYC).", "melt, quench and vibrations of the glass with PET-MAD, 6 runs (98 atoms): 1,936 to 2,183 s each on 4 vCPUs (AMD EPYC).", "r²SCAN relaxation of the glass in our DFT code, 6 runs (98 atoms): 217 to 572 s each on 16 vCPUs (AMD EPYC, Intel Xeon).", "levels of the glass in our DFT code, once with HSE06 and twice with dielectric-dependent PBE0, 6 runs (98 atoms): 278 to 451 s each on 16 vCPUs (AMD EPYC).", "melt and quench of the insulator on the channel with PET-MAD, 10 runs (216 atoms): 794 to 1,405 s each on 16 vCPUs (AMD EPYC).", "r²SCAN relaxation of the stack in our DFT code, 10 runs (216 atoms): 167 to 406 s each on 16 vCPUs (AMD EPYC, Intel Xeon)."]}